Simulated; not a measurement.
{"what": "Decomposition of ScCp3 in the gas", "formula": "ScC15H15", "abbreviations": {"Cp": "cyclopentadienyl, C5H5"}, "about": "The first step by which one uncharged molecule falls into two, in the gas, which competes with atomic layer deposition. Routes of several steps, chains of radicals, reactions between molecules and those on surfaces weren't searched, and any of them can be far faster. The molecule is a precursor, a co-reactant or a possible by-product of a cycle that deposits a conductor, and may never have been made. Formulas show which atoms are joined, and no multiple bonds.", "method": {"program": "The DFT code, in Gaussian basis sets, with all electrons and scalar relativity (X2C), but for the values that are marked as in plane waves.", "search": "The learned potential OrbMol-v2 searched each species' shapes, conformers and spins. It also ranked the breaking of every bond outside a ring, and the usual eliminations, in which an atom or group moves through a ring of up to six to another that then leaves. It sought the saddles of up to six with low products. DFT followed the loss of each ligand from a metal, and what the potential found likeliest of the rest. Retro-ene steps, those that break two bonds of a ring, and most within one alkyl group weren't searched.", "structures": "The lowest few forms of each low spin, and the saddles, were relaxed in PBE0-D3(BJ), which also gave the harmonic vibrations. That used x2c-TZVPPall on C and H, and the energies' basis on other atoms.", "energies": "Single points on those structures, each with a search for lower electronic states, in x2c-TZVPPall (quadruple zeta from K on) with added diffuse functions, and with no counterpoise correction. Open shells are unrestricted, and so is a singlet where that lowers it. Each species has the spin that is lowest in ωB97M-V, which is the main method, and a saddle has the molecule's. ωB97M(2) is a double hybrid, which can fail badly for a partly filled d shell.", "CCSD(T)": "On restricted Hartree–Fock orbitals, in x2c-TZVPPall, plus MP2's change on going to x2c-QZVPPall with added diffuse functions. Hf to Hg instead have cc-pwCVTZ-PP and cc-pwCVQZ-PP, with core potentials. The valence is correlated, with any shells just under it. It isn't extrapolated to a complete basis.", "plane_waves": "Four functionals that are used on metals' surfaces are shown for comparison, and enter no rate. They are PAW single points on the same structures and spins, with 10 Å or more between periodic images, and cutoffs centred on 510 or 570 eV. RPBE has no dispersion, and optB88-vdW is close kin to rev-vdW-DF2, so their agreement shows little.", "thermal_terms": "An ideal gas of rigid rotors with unscaled harmonic vibrations, in one conformer. The entropy of modes under about 100 cm⁻¹ is damped by Grimme's formula. All the methods share these terms, and the spin–orbit shift.", "charges_and_bond_orders": "Intrinsic charges come from the DFT code's own form of intrinsic atomic orbitals, and bond orders are Wiberg–Mayer indices in similar orbitals.", "rates": "A channel with a saddle has transition-state theory's rate, with no tunnelling. One without is a rough ceiling, as no path was calculated: the equilibrium constant, times the rate at which its products would rejoin at every collision of hard spheres 5 Å across. That ceiling and kT/h cap every channel. A barrier to rejoining, a change of spin or the need to line up can make the real rate lower by powers of ten. Each is then slowed to 100 Pa of N2 by Lindemann and Hinshelwood's formula, with strong collisions and harmonic states. They're forward rates alone, and an error of 10 kJ/mol changes one 8-fold at 300 °C. The shared entropies' error can be tenfold too, and isn't in the spread."}, "check_against_measurements": "On 30 measured transition metals' bond enthalpies (nearly all to F, Cl or methyl, and none of them to Zr or Hf), ωB97M-V is off by a mean of 18 kJ/mol (4.8%), and passes the marks that were set beforehand. Those had too few cases like this molecule's fastest channel to check it. Against 5 measured rates of silanes' and aluminium alkyls' eliminations at high pressure, the rates were off by a mean factor of 18.1 in ωB97M-V, 19.8 in PBE0-D3(BJ) and 86.0 in r²SCAN-D4. As free-energy barriers, in ωB97M-V, 8 differences between them of over 0.2 eV (0.68 on average) were 29% off, and 100% had the right sign. So ωB97M-V missed our pass mark (tenfold, with differences under 50% off and 85% right in sign). No transition metal's rate was checked, nor the slowing at low pressure.", "searched": {"starts_of_the_molecule": 36, "channels_ranked_by_the_learned_potential": 5, "saddles_sought": 0, "saddles_that_it_found": 0}, "channels": [{"reaction": "ScCp3 → ScCp2 + Cp", "how": "a ligand leaves the metal", "products_less_the_molecule": {"enthalpy_at_298_K_kJ_per_mol": {"ωB97M-V": 296.9, "PBE0-D3(BJ)": 289.0, "r²SCAN-D4": 291.2, "ωB97M(2)": 319.1, "CCSD(T)": 317.0}, "agreement": "They agree on its sign, and span 30 kJ/mol, or 10% of ωB97M-V's.", "the_same_in_plane_waves": {"rev-vdW-DF2": 293.9, "r²SCAN+rVV10": 296.4, "optB88-vdW": 294.7, "RPBE": 214.7}, "PBE0-D3(BJ)_entropy_at_298_K_and_1_bar_J_per_mol_K": 241}, "ceiling_on_the_forward_rate_at_300_°C": {"log10_per_s_in_100_Pa_of_N2": {"ωB97M-V": -5.1, "PBE0-D3(BJ)": -4.4, "r²SCAN-D4": -4.6, "ωB97M(2)": -7.1, "CCSD(T)": -6.9}, "in_ωB97M-V": {"at_high_pressure": {"log10_per_s": -5.1, "Arrhenius_energy_kJ_per_mol": 289, "log10_of_the_prefactor_per_s": 21.3}, "log10_of_the_share_of_10_Pa_of_this_reactant_that_this_step_alone_would_split_at_equilibrium": -5.4}}}], "these_channels_together": {"conditions": "10 Pa of the vapour in 100 Pa of N2. In ωB97M-V at 300 °C the fastest is ScCp3 → ScCp2 + Cp, which has only a ceiling. It's for single molecules, with no oligomer counted.", "fastest_of_them_at_300_°C": "the same in every method", "log10_of_the_ceiling_on_the_forward_rate_per_s": {"100 °C": {"ωB97M-V": -19.3, "PBE0-D3(BJ)": -18.2, "r²SCAN-D4": -18.5, "ωB97M(2)": -22.4, "CCSD(T)": -22.1}, "200 °C": {"ωB97M-V": -10.7, "PBE0-D3(BJ)": -9.8, "r²SCAN-D4": -10.0, "ωB97M(2)": -13.1, "CCSD(T)": -12.9}, "300 °C": {"ωB97M-V": -5.1, "PBE0-D3(BJ)": -4.4, "r²SCAN-D4": -4.6, "ωB97M(2)": -7.1, "CCSD(T)": -6.9}, "400 °C": {"ωB97M-V": -1.2, "PBE0-D3(BJ)": -0.6, "r²SCAN-D4": -0.7, "ωB97M(2)": -2.9, "CCSD(T)": -2.7}}, "spread_across_methods_in_powers_of_ten": {"100 °C": 4.2, "200 °C": 3.3, "300 °C": 2.7, "400 °C": 2.3}, "°C_at_which_the_ceiling_on_the_forward_rate_reaches_0.01_per_s": {"ωB97M-V": 375, "PBE0-D3(BJ)": 360, "r²SCAN-D4": 365, "ωB97M(2)": 425, "CCSD(T)": 420}, "°C_at_which_ScCp3 → ScCp2 + Cp_alone_would_split_1%_of_10_Pa_of_its_reactant_at_equilibrium": {"ωB97M-V": 500, "PBE0-D3(BJ)": 475, "r²SCAN-D4": 485, "ωB97M(2)": 560, "CCSD(T)": 550}}, "species": [{"species": "ScCp3", "spin_in_ωB97M-V": "singlet", "in_PBE0-D3(BJ)": {"ligands": [{"ligand": "Cp", "count": 3, "distances_Å": {"Sc–C": [2.518, 2.518, 2.568, 2.569, 2.637]}, "summed_bond_order": 0.97, "intrinsic_charge_e": -0.44}], "centre's_charge_e": {"intrinsic": 1.33, "Bader": 1.83}, "dipole_moment_D": 0.0, "highest_filled_level_eV": -5.31, "orbital_gap_eV": 3.8, "zero_point_energy_kJ_per_mol": 664.6, "entropy_at_298_K_J_per_mol_K": 475, "atoms_Å": "Sc 0.000 0.000 0.000; C 2.476 -0.378 -0.260; H 3.129 0.270 0.302; C 2.021 -0.146 -1.578; H 2.271 0.707 -2.193; C 1.241 -1.246 -1.965; H 0.747 -1.365 -2.915; C 1.150 -2.124 -0.875; H 0.610 -3.060 -0.855; C 1.937 -1.599 0.174; H 2.098 -2.066 1.132; C 0.002 -0.404 2.537; H -0.084 -1.414 2.909; C 1.196 0.303 2.333; H 2.191 -0.085 2.475; C 0.873 1.574 1.833; H 1.575 2.351 1.568; C -0.535 1.682 1.794; H -1.090 2.555 1.492; C -1.074 0.460 2.229; H -2.120 0.219 2.324; C -1.670 -0.694 -1.750; H -1.523 -1.659 -2.209; C -2.458 -0.439 -0.605; H -3.015 -1.175 -0.043; C -2.438 0.943 -0.365; H -2.939 1.450 0.442; C -1.588 1.539 -1.309; H -1.357 2.592 -1.383; C -1.133 0.527 -2.185; H -0.494 0.678 -3.040"}}, {"species": "ScCp2", "spin_in_ωB97M-V": "doublet", "spins_relaxed_in_DFT": ["doublet"], "in_PBE0-D3(BJ)": {"ligands": [{"ligand": "Cp", "count": 2, "distances_Å": {"Sc–C": [2.391, 2.424, 2.425, 2.479, 2.48]}, "summed_bond_order": 1.05, "intrinsic_charge_e": -0.58}], "centre's_charge_e": {"intrinsic": 1.16, "Bader": 1.52}, "atoms_Å": "Sc 0.000 0.000 0.000; C -0.512 2.367 0.089; H -0.660 2.861 1.038; C -1.526 1.815 -0.725; H -2.581 1.784 -0.491; C -0.926 1.308 -1.893; H -1.442 0.821 -2.709; C 0.465 1.541 -1.814; H 1.193 1.294 -2.572; C 0.728 2.201 -0.584; H 1.688 2.565 -0.249; C 1.452 -1.349 1.335; H 2.407 -0.965 1.662; C 1.211 -2.096 0.151; H 1.945 -2.362 -0.595; C -0.151 -2.472 0.145; H -0.646 -3.049 -0.623; C -0.755 -1.964 1.312; H -1.791 -2.086 1.591; C 0.228 -1.269 2.052; H 0.082 -0.795 3.011"}}, {"species": "Cp", "spin_in_ωB97M-V": "doublet", "in_PBE0-D3(BJ)": {"bond_lengths_Å": {"C–H": [1.08], "C–C": [1.36, 1.37, 1.42, 1.44, 1.47]}, "atoms_Å": "C 0.000 0.000 0.000; H 0.212 0.166 -1.048; C 0.111 0.969 1.029; H 0.420 1.994 0.902; C -0.247 0.355 2.200; H -0.275 0.806 3.182; C -0.596 -1.044 1.906; H -0.916 -1.769 2.640; C -0.442 -1.245 0.572; H -0.614 -2.160 0.027"}}], "relaxed_again_in_plane_waves": {"method": "From the same search, relaxed in rev-vdW-DF2 with the spin held, and with vibrations by finite differences. Its entropy is harmonic, at 1 bar, with softer modes raised to 50 cm⁻¹.", "species": [{"species": "ScCp3", "in_rev-vdW-DF2": {"spin": "singlet", "entropy_at_298_K_J_per_mol_K": 493, "wavenumbers_cm⁻¹_(imaginary_as_negative)": "62 63 100 132 145 145 156 209 209 220 220 242 268 297 298 597 597 599 599 604 604 756 760 760 768 769 775 778 778 780 833 833 833 834 834 834 860 864 864 884 884 891 1005 1010 1012 1013 1014 1014 1057 1057 1057 1057 1057 1063 1131 1131 1134 1251 1251 1256 1362 1362 1363 1367 1368 1370 1430 1433 1433 1433 1440 1440 3116 3117 3118 3118 3119 3120 3142 3142 3142 3146 3150 3150 3157 3157 3159"}}]}, "run_times": ["search over shapes, conformers and spins, with the learned potential OrbMol-v2 (31 atoms): 193 s on 16 vCPUs (AMD EPYC).", "rev-vdW-DF2 relaxations and vibrations in plane waves, in the DFT code (31 atoms): 1,450 s on 16 vCPUs (AMD EPYC).", "single points in four functionals in plane waves, in the DFT code, 2 runs (31 atoms): 71 to 90 s each on 16 vCPUs (AMD EPYC).", "PBE0-D3(BJ) relaxations and vibrations, in the DFT code (31 atoms): 222 s on 16 vCPUs (AMD EPYC).", "single points in four functionals, with PBE0's charges and bond orders, in the DFT code (31 atoms): 186 s on 16 vCPUs (AMD EPYC).", "survey of the ways to fall apart, with the learned potential OrbMol-v2 (31 atoms): 53 s on 16 vCPUs (AMD EPYC).", "CCSD(T) in a triple-zeta basis, and MP2 in a quadruple-zeta one, in the DFT code, 2 runs (21 to 31 atoms): 114 to 149 s each on one H200.", "search over shapes, conformers and spins, with the learned potential OrbMol-v2, 2 runs (10 to 21 atoms): 21 to 76 s each on 4 vCPUs (AMD EPYC, Intel Xeon).", "PBE0-D3(BJ) relaxations and vibrations, in the DFT code (21 atoms): 736 s on 8 vCPUs (AMD EPYC).", "single points in four functionals, with PBE0's charges and bond orders, in the DFT code (21 atoms): 370 s on 8 vCPUs (AMD EPYC).", "single points in four functionals in plane waves, in the DFT code, 2 runs (10 to 21 atoms): 75 to 229 s each on 8 vCPUs (AMD EPYC).", "PBE0-D3(BJ) relaxations and vibrations, in the DFT code (10 atoms): 33 s on 4 vCPUs (AMD EPYC).", "single points in four functionals, with PBE0's charges and bond orders, in the DFT code (10 atoms): 36 s on 4 vCPUs (AMD EPYC).", "CCSD(T) in a triple-zeta basis, and MP2 in a quadruple-zeta one, in the DFT code (10 atoms): 84 s on 8 vCPUs (AMD EPYC)."]}